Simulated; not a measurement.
{"formula": "K4PH", "space_group": "C2/c", "property": "relaxed structure and formation energy", "method": {"name": "r²SCAN+rVV10", "program": "dft"}, "notes": ["A learned potential took the relaxation's first steps, and DFT finished it. No distortion of lower symmetry was looked for, except any that an order of spins or orbitals brings, so the crystal may be unstable against one.", "The hull is built from a list of measured and predicted phases of these elements, in the same method. Most of those were relaxed by a learned potential and then loosely by DFT, which in a few left the potential's cell as it was.", "A label such as K1 counts that element's sites, in the structure's order.", "The formation energy is relative to bcc K, black P (measured enthalpies usually start from red P or else from white P, which lies higher) and H₂ molecules.", "Our list of phases has no other structure of this formula, so none was compared."], "caution": "Some of these results are doubtful; see the notes after them.", "values": {"formation_energy_eV_per_atom": -0.287, "energy_above_hull_meV_per_atom": 56, "cohesive_energy_eV_per_atom": 1.88, "band_gap_eV": 0.9, "gap_is_direct": false, "least_direct_gap_eV": 0.95, "density_g_per_cm3": 1.5, "volume_Å3_per_atom": 34.75, "magnetic_order": "none", "dimensions_of_bonding": 3, "is_polar": false, "nearest_neighbours_Å": {"K–H": 2.87, "K–P": 3.2}, "neighbours": {"K1": "1 H at 2.87 Å and 2 P at 3.20 and 3.27 Å (P–K–P 110°) [KHP₂, with angles of 107, 110 and 139°]", "K2": "2 H at 2.87 and 3.09 Å and 2 P at 3.27 and 3.30 Å (P–K–P 111°) [KH₂P₂, with angles of 92 to 134°]", "P": "8 K (2 at 3.20, 4 at 3.27 and 2 at 3.30 Å)", "H": "6 K (4 at 2.87 and 2 at 3.09 Å)"}, "shortest_distances_of_other_pairs_Å": {"K–K": 3.64}, "lowest_mixture_of_other_formulas": [{"formula": "K3P", "space_group": "P6_3/mmc", "share_of_atoms": 0.667, "formation_energy_eV_per_atom": -0.36, "structure_is_from": "the Materials Project"}, {"formula": "KH", "space_group": "Fm-3m", "share_of_atoms": 0.333, "formation_energy_eV_per_atom": -0.309, "structure_is_from": "the Materials Project"}], "energy_above_that_mixture_meV_per_atom": 56}, "structure": {"cell": {"a": 9.632, "b": 15.564, "c": 7.085, "beta": 128.26}, "sites": [["K", "8f", 0.1411, 0.2063, 0.1222], ["K", "8f", 0.2313, 0.4729, 0.2595], ["P", "4e", 0, 0.6319, 0.25], ["H", "4e", 0, 0.0769, 0.25]], "relaxed_in": "r²SCAN+rVV10", "before_relaxation": {"source": "a calculated one from the Alexandria database", "space_group": "C2/c", "cell": {"a": 9.828, "b": 15.64, "c": 7.201, "beta": 129.04}, "sites": [["K", "8f", 0.1453, 0.2064, 0.1234], ["K", "8f", 0.2289, 0.4706, 0.2634], ["P", "4e", 0, 0.631, 0.25], ["H", "4e", 0, 0.0819, 0.25]]}}, "notes_on_the_results": {"notes": ["No moments survive from a start with parallel spins.", "The band gap is indirect, from a point near k = (0.25, 1, 0.16) to a point near k = (0.25, 0, 0.01). The least direct gap lies at a point near k = (0.25, 0, 0.01). Here k is in the reciprocal axes of the conventional cell.", "At its size, the gap in r²SCAN+rVV10 is typically 20 to 40% too narrow, by our tests, and can be under half the real one."], "on_the_method": {"known_error": "On compounds with a large volume per atom in our tests, it missed measured formation enthalpies by 0.06 eV per atom and volumes by 1.7% on average. Its competing phases and elements may have used any of our builds. Put on one zero, their energies agreed within 0.13 meV per atom in nine of ten, but about one magnetic run in fifty ended in another state."}}, "run_times": {"relaxation_and_ground_state": ["The learned potential PET-MAD, first guess at the structure, which DFT may not use (12 atoms): 11 s on 4 vCPUs (AMD EPYC).", "r²SCAN+rVV10 single point (12 atoms, 24 k-points, spin-polarised): 18 s on 4 vCPUs (Intel Xeon).", "r²SCAN+rVV10 relaxation, 2 runs (12 atoms): 7 s (90 k-points, 2 steps) and 12 s (45 k-points, 6 steps) on 16 vCPUs (Intel Xeon).", "r²SCAN+rVV10 single point with band energies, 2 runs (12 atoms, 60 k-points): 6 s (bands at 113 k-points) and 6 s (bands at 35 k-points) on 16 vCPUs.", "Together these used 10 vCPU-minutes."]}}